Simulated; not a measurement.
{"material": "amorphous Sb₅₀Ga₁₂Te₃₈", "nominal_atomic_percent": {"Ga": 12.0, "Sb": 50.0, "Te": 38.0}, "how_its_cells_were_made": "A learned potential (a NEP) cooled 6 melts of about 100 atoms (starting temperature 1200 K) at 0.7 K/ps, under 0.3 GPa, and another, PET-MAD, annealed them. VASP, in r²SCAN+rVV10 without spin, then relaxed each glass's atoms and volume at 0 K. The melts were cooled under a load, which was chosen to bring six trial glasses near their measured densities. So fast a quench leaves more disorder than a real glass has, and the composition may really crystallise or unmix.", "cell": "Number 4 of 6. One cell's values scatter about the glass's.", "atoms_in_the_cell": {"Ga": 12, "Sb": 50, "Te": 38}, "structure": {"method": "A learned potential's quench, last relaxed in r²SCAN+rVV10 by our DFT code.", "cubic_cell_side_angstrom": 14.872, "positions_angstrom": {"Ga": [[7.84, 11.71, 7.21], [6.15, 5.11, 12.93], [4.36, 0.52, 10.9], [11.93, 9.18, 13.93], [0.57, 3.65, 1.97], [0.6, 0.7, 10.79], [5.25, 7.8, 5.21], [6.16, 10.83, 3.94], [13.04, 5.83, 0.79], [3.21, 1.98, 13.98], [10.62, 12.69, 13.71], [11.16, 0.8, 10.78]], "Sb": [[3.48, 9.19, 13.7], [13.7, 5.29, 5.44], [13.57, 11.45, 8.2], [3.2, 6.4, 9.73], [9.93, 1.78, 14.52], [6.06, 2.36, 8.14], [14.45, 7.53, 3.74], [0.94, 14.65, 1.94], [5.24, 5.94, 1.72], [7.35, 2.46, 0.72], [5.57, 10.33, 10.23], [0.79, 0.06, 6.18], [7.84, 1.38, 5.61], [12.32, 11.91, 2.05], [9.48, 3.36, 2.51], [4.25, 11.71, 12.49], [13.13, 3.73, 9.18], [0.64, 7.82, 13.14], [9.75, 8.91, 0.49], [0.86, 5.74, 7.49], [8.12, 10.95, 11.39], [1.21, 5.45, 11.57], [1.25, 12.26, 7.14], [14.01, 10.1, 0.46], [9.67, 0.61, 3.41], [2.51, 9.19, 9.29], [7.86, 4.21, 4.81], [9.96, 9.56, 9.62], [3.83, 1.62, 6.58], [2.08, 13.0, 14.72], [2.53, 13.65, 4.13], [7.9, 5.32, 9.46], [5.36, 3.58, 3.51], [9.91, 1.18, 8.42], [6.46, 11.68, 14.47], [14.51, 12.22, 13.39], [9.97, 4.26, 12.98], [12.61, 0.82, 7.53], [9.64, 8.06, 5.5], [13.56, 14.06, 4.29], [14.02, 6.41, 9.75], [13.55, 9.4, 6.13], [9.56, 11.69, 1.07], [2.43, 10.49, 1.26], [8.0, 8.44, 13.0], [5.37, 0.69, 4.26], [11.85, 13.05, 6.56], [3.46, 4.43, 5.6], [6.02, 8.92, 0.14], [1.43, 8.39, 6.75]], "Te": [[0.4, 9.77, 11.1], [11.83, 7.42, 2.57], [10.86, 10.5, 4.82], [5.38, 12.43, 8.06], [3.83, 4.75, 14.14], [4.81, 12.09, 1.97], [0.79, 6.23, 1.31], [6.56, 14.71, 9.51], [11.67, 10.96, 11.98], [12.68, 6.71, 13.15], [7.91, 12.59, 4.77], [13.02, 3.23, 1.12], [13.28, 14.09, 10.46], [0.67, 11.49, 4.36], [2.75, 2.02, 1.73], [0.77, 1.47, 13.28], [0.76, 3.32, 4.55], [11.96, 7.45, 7.34], [9.31, 14.68, 12.45], [3.32, 7.01, 3.55], [12.72, 13.98, 14.86], [9.94, 6.82, 10.74], [5.16, 0.41, 13.38], [7.59, 3.28, 11.58], [7.24, 8.39, 3.52], [7.99, 5.72, 14.71], [4.34, 3.12, 10.38], [2.42, 13.82, 10.12], [0.94, 2.71, 9.15], [10.05, 4.03, 7.98], [5.64, 5.97, 7.01], [5.66, 7.09, 11.21], [7.31, 14.73, 1.79], [12.41, 2.87, 11.79], [4.42, 10.25, 5.83], [9.75, 12.64, 8.74], [12.19, 1.78, 4.82], [7.87, 9.04, 7.63]]}}, "density": {"method": "The volume that VASP's r²SCAN+rVV10 gave after the learned potential's quench.", "known_error": "It was about 4% under the measured density in 32 chalcogenide glasses and films.", "g_per_cm3": 5.94}, "thermal_conductivity": {"method": "Calculated by the harmonic theory of Allen and Feldman, in r²SCAN+rVV10 without spin, by our plane-wave PAW DFT code. That relaxed the cell's atoms again at its volume, to 0.003 eV/Å, and found its force constants by perturbation theory, at 420 eV and Γ. They were interpolated to 4×4×4 wavevectors. The long-ranged forces of the Born charges are left out in this cell, where the filled and empty levels at that k-point, which may be a defect's, lie within 0.5 eV, and the levels there are smeared by 0.05 eV. A mode's diffusivity sums its couplings to the others by the heat flux, and we gave that sum's delta function a Gaussian's standard deviation of 0.3 meV, which is four spacings of the lower half of the modes. The modes have Bose–Einstein statistics, and the structure is frozen at every temperature. Anharmonicity, the long free paths of sound waves, any electrons' heat and a film's interfaces are left out.", "known_error": "It usually reads low, and it failed its check on changes. For about 35 chalcogenide glasses and films at room temperature, it gave a median of about 0.75 of the measured value, and 0.6 to 1.15 for eight in ten. Most bulk selenides read about 0.7, as did Ge₂Sb₂Te₅, the best-measured film, while one laboratory's films and two Te-rich glasses mostly read high. It followed the changes among bulk Ge–Ga–Se glasses, but among like tellurides it did worse than assuming none. Other temperatures are unchecked, and many such glasses soften or crystallise below 600 K.", "at_300_k_w_per_m_k": 0.16, "along_x_y_and_z_at_300_k_w_per_m_k": [0.17, 0.14, 0.169], "by_temperature_w_per_m_k": {"100 K": 0.15, "150 K": 0.156, "200 K": 0.158, "250 K": 0.159, "300 K": 0.16, "400 K": 0.16, "500 K": 0.161, "600 K": 0.161}}, "run_times": ["r²SCAN+rVV10 relaxation, perturbation theory and Allen–Feldman sums in our DFT code (100 atoms): 3,697 s on 16 vCPUs (AMD EPYC)."]}